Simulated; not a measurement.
{"material": "amorphous Ge₆S₅₇Se₃₇", "family": "selector and phase-change alloys", "design": {"base": "S", "second": "Ge", "second_percent": 6, "third": "Se", "third_percent": 37, "fourth": null, "fourth_percent": 0}, "nominal_atomic_percent": {"Ge": 6.0, "S": 57.0, "Se": 37.0}, "method": "One cell of this glass, which learned potentials quenched from the melt and DFT then relaxed. One cell's values scatter about the glass's. The melts were cooled under a load, which was chosen to bring six trial glasses near their measured densities. So fast a quench leaves more disorder than a real glass has, and the composition may really crystallise or unmix. VASP then calculated the cells in r²SCAN+rVV10 at one k-point, without spin. A cell counts as relaxed if no force is over 0.15 eV/Å. A learned potential proposes how the ions follow a strain or a field, and directions in which it slides are pinned. That can leave one cell's modulus a fifth too high. The moduli are Voigt's averages, an upper bound. Neighbours are counted within 0.4 Å of the sum of their covalent radii but not across four-membered rings, and their means are over the atoms. The mean bond length averages each kind of bond's median. The formation energy is from the elements' crystals and molecules, whose runs had their own cutoff and k-meshes, with no correction. The electrons' responses are plain r²SCAN's. The spectrum is of independent electrons on a finer mesh, with the empty bands raised by HSE06's shift. Tauc's line is fitted where α is 100,000 to 400,000 per cm. The index is at 1550 nm, from that spectrum alone. The index leaves out the defects' absorption, below the Tauc gap or under 0.25 eV in r²SCAN. A nearly gapless cell's index can be a fifth from the others'.", "check_against_measurements": {"summary": "Against measurements on chalcogenide films and glasses, this method's mean error, and its root-mean-square error in a change, were: density 3% low and 4% (32 cases, and 1 with no value); Young's modulus 14% low and 20% (32 cases); index 7% high and 11% (18 cases); dielectric constant κ 4% high and 24% (8 cases, and 2 with no value); Tauc gap 22% low and 29% (27 cases). Over amorphous materials of all sorts, they were 1% high and 2% for 50 bond lengths, and 1% high and 13% for 53 coordination numbers. Between like materials the Tauc gap did no better than predicting no change. There were too few cases to judge dielectric constant κ. No formation energy or thermal conductivity was compared.", "properties": {"density": {"bar": "met", "least_change_taken_as_resolved": "10%"}, "Young's modulus": {"bar": "missed, with an error in a change of 20%, against a bar of 13% and 44% for predicting no change", "least_change_taken_as_resolved": "22%"}, "refractive index": {"bar": "missed, with an error in a change of 11%, against a bar of 3.5% and 22% for predicting no change", "least_change_taken_as_resolved": "13%"}, "mean bond length": {"bar": "missed, with an error in a change of 2.7% among films, against a bar of 2% and 22% for predicting no change", "least_change_taken_as_resolved": "4%"}, "mean coordination number": {"bar": "missed, with an error in a change of 13% (15% among films), against a bar of 10% and 69% for predicting no change", "least_change_taken_as_resolved": "17%"}}, "failed": {"Tauc gap, between like materials": "an error in a change of 29%, against a bar of 9% and 24% for predicting no change"}}, "atoms_in_the_cell": {"Ge": 6, "S": 57, "Se": 37}, "density_g_per_cm3": 2.975, "youngs_modulus_gpa": 8.469, "mean_coordination": 2.12, "mean_bond_length_angstrom": 2.202, "formation_energy_ev_per_atom": 0.047, "static_dielectric_constant": 5.779, "refractive_index": 2.25, "tauc_gap_ev": 2.117, "bulk_modulus_gpa": 8.714, "shear_modulus_gpa": 3.165, "electronic_dielectric_constant": 5.077, "hse06_gap_between_levels_at_gamma_ev": 2.011, "failures": [], "structure_from_the_learned_potential": {"cubic_cell_side_angstrom": 14.166, "positions_angstrom": {"Ge": [[4.844, 8.852, 1.868], [12.107, 13.045, 2.537], [13.89, 7.733, 0.094], [0.879, 12.673, 4.448], [12.509, 10.206, 0.555], [10.402, 7.367, 0.098]], "S": [[9.219, 1.111, 4.867], [11.393, 4.729, 9.228], [8.262, 3.284, 10.19], [7.902, 4.052, 4.795], [6.241, 0.135, 8.48], [8.164, 9.794, 11.833], [8.41, 8.963, 6.914], [5.844, 11.796, 5.8], [9.991, 7.076, 12.053], [11.068, 5.299, 5.03], [6.504, 2.552, 10.918], [8.998, 5.884, 1.041], [11.741, 13.347, 11.232], [4.118, 10.152, 13.107], [12.25, 3.492, 7.684], [8.434, 10.574, 8.168], [10.917, 6.526, 8.505], [7.836, 6.898, 2.437], [14.145, 6.886, 5.85], [13.927, 9.108, 1.904], [1.323, 2.149, 11.164], [1.405, 3.752, 7.885], [6.065, 7.292, 12.595], [2.914, 5.411, 5.421], [8.068, 13.835, 7.757], [0.051, 6.622, 7.9], [6.477, 1.436, 3.284], [3.346, 7.095, 8.463], [13.509, 4.088, 3.217], [2.663, 4.461, 3.551], [5.956, 5.423, 11.992], [1.424, 2.623, 0.872], [12.912, 4.092, 12.615], [9.732, 2.492, 11.417], [12.689, 12.41, 0.46], [1.568, 1.598, 5.45], [9.711, 13.204, 4.789], [11.308, 8.738, 5.139], [4.898, 1.958, 2.104], [9.975, 8.96, 11.315], [0.458, 14.127, 6.114], [0.902, 5.226, 2.812], [5.189, 8.981, 4.074], [9.835, 12.923, 2.795], [12.27, 6.279, 0.592], [4.459, 6.741, 1.306], [3.282, 7.093, 10.494], [2.756, 11.013, 7.192], [13.893, 2.731, 8.578], [5.652, 11.269, 13.779], [9.515, 13.649, 13.957], [3.586, 12.796, 1.999], [6.293, 10.803, 4.121], [6.599, 6.117, 8.492], [2.555, 2.221, 7.107], [8.082, 0.92, 13.905], [13.208, 9.312, 12.802]], "Se": [[4.563, 0.176, 0.83], [1.551, 13.723, 2.407], [9.258, 1.428, 7.036], [13.47, 1.958, 11.944], [2.909, 9.753, 0.785], [9.284, 9.618, 4.985], [6.795, 9.763, 0.834], [12.712, 7.909, 8.785], [0.047, 5.552, 11.714], [10.239, 9.582, 0.939], [0.161, 11.787, 9.66], [5.317, 7.771, 7.758], [3.196, 13.299, 11.168], [10.535, 10.795, 8.899], [6.551, 0.372, 10.674], [11.556, 12.542, 7.761], [13.0, 0.981, 3.186], [12.95, 11.565, 4.167], [2.053, 7.42, 5.256], [2.641, 0.985, 12.503], [9.788, 12.609, 12.007], [11.387, 0.187, 9.348], [5.64, 1.249, 5.343], [11.272, 7.071, 3.717], [5.909, 4.826, 5.338], [3.783, 5.094, 11.255], [1.494, 6.41, 13.442], [9.164, 5.434, 6.061], [9.138, 2.85, 13.486], [5.719, 4.29, 7.637], [4.378, 13.481, 5.411], [1.467, 11.768, 11.609], [1.2, 10.07, 8.426], [2.247, 10.796, 5.056], [13.585, 2.55, 1.284], [6.578, 8.684, 10.828], [6.064, 5.615, 2.378]]}}, "structure_relaxed_by_dft": {"cubic_cell_side_angstrom": 14.251, "positions_angstrom": {"Ge": [[4.851, 8.852, 2.091], [12.199, 12.933, 2.643], [13.758, 7.625, 14.099], [0.891, 12.605, 4.701], [12.515, 10.11, 0.535], [10.207, 7.339, 0.096]], "S": [[9.221, 0.878, 4.993], [11.442, 5.397, 9.419], [8.561, 3.766, 10.316], [8.121, 3.886, 5.006], [6.398, 0.524, 8.656], [7.787, 10.104, 11.918], [8.417, 8.984, 6.833], [5.885, 11.853, 5.983], [9.311, 7.201, 12.272], [11.236, 5.355, 5.11], [6.775, 3.037, 11.089], [9.0, 5.731, 1.171], [11.929, 13.157, 11.375], [4.495, 11.011, 13.766], [11.996, 3.853, 8.054], [8.481, 10.62, 8.037], [11.024, 7.087, 8.428], [7.754, 6.64, 2.548], [14.248, 6.894, 5.478], [13.978, 8.875, 1.719], [1.414, 2.147, 10.86], [1.102, 4.007, 7.541], [5.295, 7.885, 12.569], [2.993, 5.351, 5.248], [8.128, 13.931, 8.018], [14.246, 6.819, 7.529], [6.427, 1.26, 3.278], [3.314, 6.958, 8.232], [13.664, 4.144, 3.089], [2.75, 4.129, 3.521], [5.698, 5.995, 12.122], [1.297, 2.26, 0.856], [13.114, 3.934, 12.557], [10.02, 2.566, 11.055], [12.81, 12.315, 0.555], [1.569, 1.43, 5.559], [9.696, 13.058, 4.843], [11.266, 8.782, 4.864], [5.118, 1.983, 1.92], [9.482, 9.039, 11.438], [0.514, 14.058, 6.379], [1.129, 4.915, 2.529], [5.145, 9.015, 4.319], [9.927, 12.793, 2.853], [12.1, 6.16, 0.252], [4.36, 6.808, 1.384], [2.965, 7.029, 10.249], [2.929, 10.819, 7.293], [13.769, 3.183, 8.711], [6.099, 11.555, 0.593], [9.704, 13.778, 14.001], [3.792, 13.081, 2.431], [6.257, 10.828, 4.291], [6.639, 6.224, 8.562], [2.293, 2.394, 7.199], [8.639, 1.254, 13.842], [13.017, 9.292, 12.762]], "Se": [[4.414, 0.116, 0.832], [1.643, 13.789, 2.767], [9.564, 1.14, 7.125], [13.739, 1.834, 11.789], [3.101, 10.058, 1.011], [9.213, 9.589, 4.845], [6.94, 9.553, 1.179], [12.927, 8.356, 8.344], [0.001, 5.471, 11.558], [10.24, 9.53, 1.046], [0.535, 11.853, 9.879], [5.276, 7.804, 7.748], [3.562, 13.592, 11.191], [10.503, 10.676, 8.999], [6.745, 0.872, 10.823], [11.85, 12.242, 7.93], [13.006, 0.823, 3.312], [13.093, 11.469, 4.271], [2.12, 7.311, 4.882], [2.978, 1.361, 12.214], [9.868, 12.681, 12.085], [11.725, 14.114, 9.428], [5.494, 1.204, 5.308], [11.176, 6.989, 3.612], [6.135, 4.69, 5.463], [3.74, 5.203, 11.162], [1.362, 6.403, 13.289], [9.352, 5.358, 6.192], [10.1, 2.829, 13.248], [5.85, 4.33, 7.794], [4.338, 13.472, 5.699], [1.856, 12.089, 11.8], [1.518, 10.017, 8.792], [2.063, 10.589, 5.286], [13.573, 2.302, 1.351], [6.096, 9.175, 10.876], [5.886, 5.526, 2.421]]}}, "run_times": ["melt and quench on a learned NEP in LAMMPS, and an anneal on PET-MAD-S 1.6, 6 runs (100 atoms): 1,109 to 1,261 s each on 4 vCPUs (AMD EPYC).", "r²SCAN+rVV10 relaxation in VASP, 6 runs (100 atoms): 770 to 5,862 s each on 16 vCPUs (AMD EPYC, Intel Xeon).", "r²SCAN response to a field in VASP, 4 runs (100 atoms): 2,533 to 3,601 s each on 16 vCPUs (AMD EPYC).", "r²SCAN+rVV10 force constants in VASP, 4 runs (100 atoms): 433 to 800 s each on 16 vCPUs (AMD EPYC, Intel Xeon).", "r²SCAN+rVV10 elastic constants in VASP, 5 runs (100 atoms): 1,065 to 1,497 s each on 16 vCPUs (AMD EPYC, Intel Xeon).", "HSE06 levels in VASP, 4 runs (100 atoms): 178 to 251 s each on 16 vCPUs (AMD EPYC, Intel Xeon).", "r²SCAN optical spectrum in VASP, 4 runs (100 atoms): 477 to 992 s each on 16 vCPUs (AMD EPYC, Intel Xeon).", "r²SCAN+rVV10 elastic constants in VASP, with no result: 1,386 s on 16 vCPUs (Intel Xeon)."]}